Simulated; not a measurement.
{"material": "Pt(001) on Al-ended LiAlO₂(101) (γ-LiAlO₂ structure)", "family": "metal films on oxides and halides", "design": {"metal": "Pt(001)", "substrate": "LiAlO2(101):Al"}, "interface": "Pt(001) on Al-ended LiAlO₂(101) (γ-LiAlO₂ structure)", "metal_structure": "fcc", "model": "A clean film on a clean face, at 0 K. It is strained to a common cell with at least six of its atoms to a layer, and never to a smaller one or a multiple of that, even where the two lattices match, so it usually meets the face at many different sites. The work of adhesion is the work to part them, or twice the metal's surface energy if that is less. The contact angle follows from it by the Young–Dupré equation.", "method": "r²SCAN+rVV10 with PAW at 450 eV, in the DFT code. The learned potential PET-MAD searched for the face's reconstruction and the film's placing, and DFT relaxed the lowest that it found, with the ceramic's lower half held and the film's outer layers rigid. There is no dipole correction. Each material's crystal and surface energy, and an insulator's band edges, were calculated once beforehand, and aren't among this design's timed runs.", "check_against_measurements": {"summary": "The work of adhesion was compared with published wetting, mostly read at second hand (Harding 1970, Ogino 1973, Li 1992, Gladkikh 2015, and others). Nearly all is of liquid drops, whose works were divided by 0.78, the median ratio of the liquids' measured tensions to the calculated surface energies. On 46 pairs, changes were 0.73 J/m² off, against 0.84 for predicting none, but changes of substrate alone were no better than predicting none, and Fe, Co and Ni on silica came out about 1 J/m² too low. So the least change is supported only for a change of metal. A single contact angle, fitted to all pairs, does better, at 0.60. Pairs that reacted in the laboratory were left out, though some are allowed here, such as Ti on MgO. The angle was not scored, and the height and the barrier are unchecked. Three pairs that were found later, on Y₂O₃ and BaTiO₃, were missed by 0.4 to 0.6 J/m², and leave those figures nearly as they are. Only 16 of the listed crystals were compared, so the rest are unchecked, as are films of Sb, Bi and compounds.", "properties": {"work of adhesion": {"bar": "missed, with an error in a change of 0.73 J/m² where at most 0.45 was allowed, and 73% of signs right where 80% were needed", "least_change_taken_as_resolved": "0.8 J/m²"}}, "failed": {"a work of adhesion's change between two substrates": "an error in a change of 0.68 J/m², against a bar of 0.45 and 0.60 for predicting no change"}}, "warnings": ["This face's ending names its highest atoms, or an ionic crystal's highest cation, which needn't make up its whole outer plane."], "work_of_adhesion_J_per_m2": 1.46, "work_to_part_J_per_m2": 1.46, "work_to_part_before_sides_relax_J_per_m2": 2.48, "work_to_part_by_PET_MAD_J_per_m2": 1.05, "given_back_as_sides_relax_J_per_m2": {"film": 0.17, "ceramic": 0.85}, "contact_angle_degrees": 115, "metal_surface_energy_J_per_m2": 2.5, "ceramic_surface_energy_mean_of_both_faces_J_per_m2": 1.73, "first_layer_above_highest_ceramic_atom_angstrom": 1.75, "first_layer_to_nearest_ceramic_atom": {"Pt–O": {"least_angstrom": 2.02, "mean_angstrom": 2.7, "film_atoms": 16, "film_atoms_near_the_least": 6, "near_means_within_angstrom": 0.35}, "Pt–Al": {"least_angstrom": 2.4, "mean_angstrom": 2.86, "film_atoms": 16, "film_atoms_near_the_least": 7, "near_means_within_angstrom": 0.35}, "Pt–Li": {"least_angstrom": 3.99, "mean_angstrom": 4.53, "film_atoms": 16, "film_atoms_near_the_least": 6, "near_means_within_angstrom": 0.35}}, "in_the_top_angstrom_of_a_cell_of_the_bare_face": "3 O and 1 Al", "area_angstrom2": 124.7, "film_principal_strains": [0.0292, -0.0175], "angle_as_laid_between_film_shortest_in_plane_bond_and_face_shortest_repeat_degrees": 46.3, "k_mesh": [3, 2, 1], "electron_barrier_with_HSE06_edges_eV": 4.05, "ceramic_HSE06_gap_on_its_mesh_eV": 6.59, "barrier_range_over_the_middle_atoms_eV": 0.61, "barrier_definition": "The bulk's HSE06 conduction edge, lined up on the electrostatic potential at the slab's middle atoms, less the slab's r²SCAN+rVV10 Fermi level. The range is the span of those atoms' line-ups. That span is between single sites of a thin, relaxed slab, and isn't the mean's error. In 173 test designs the innermost atoms alone moved the mean by at most about 0.25 eV.", "bulk_HSE06_and_r2SCAN_edges_seconds_on_16_CPUs": 29, "crystals": ["LiAlO₂ is indexed in P41212, with a = 5.143 Å, c = 6.233 Å, as DFT relaxed it. It started from the Crystallography Open Database's entry 4002659, which PET-MAD relaxed first."], "structure_relaxed_by_PET_MAD": {"cell_angstrom": [[8.081, 0.0, 0.0], [0.0, 15.428, 0.0], [0.0, 0.0, 30.308]], "elements": ["O", "O", "O", "Al", "Al", "Al", "O", "O", "O", "O", "O", "O", "Al", "Al", "Al", "Al", "Al", "Al", "O", "O", "O", "O", "O", "O", "Al", "Al", "Al", "O", "O", "O", "Li", "Li", "Li", "O", "O", "O", "Li", "Li", "Li", "Li", "Li", "Li", "O", "O", "O", "Li", "Li", "Li", "O", "O", "O", "Al", "Al", "Al", "O", "O", "O", "O", "O", "O", "Al", "Al", "Al", "Al", "Al", "Al", "O", "O", "O", "O", "O", "O", "Al", "Al", "Al", "O", "O", "O", "Li", "Li", "Li", "O", "O", "O", "Li", "Li", "Li", "Li", "Li", "Li", "O", "O", "O", "Li", "Li", "Li", "O", "O", "O", "Al", "Al", "Al", "O", "O", "O", "O", "O", "O", "Al", "Al", "Al", "Al", "Al", "Al", "O", "O", "O", "O", "O", "O", "Al", "Al", "Al", "O", "O", "O", "Li", "Li", "Li", "O", "O", "O", "Li", "Li", "Li", "Li", "Li", "Li", "O", "O", "O", "Li", "Li", "Li", "Pt", "Pt", "Pt", "Pt", "Pt", "Pt", "Pt", "Pt", "Pt", "Pt", "Pt", "Pt", "Pt", "Pt", "Pt", "Pt", "Pt", "Pt", "Pt", "Pt", "Pt", "Pt", "Pt", "Pt", "Pt", "Pt", "Pt", "Pt", "Pt", "Pt", "Pt", "Pt", "Pt", "Pt", "Pt", "Pt", "Pt", "Pt", "Pt", "Pt", "Pt", "Pt", "Pt", "Pt", "Pt", "Pt", "Pt", "Pt", "Pt", "Pt", "Pt", "Pt", "Pt", "Pt", "Pt", "Pt", "Pt", "Pt", "Pt", "Pt", "Pt", "Pt", "Pt", "Pt"], "positions_angstrom": [[3.016, 8.499, 17.07], [3.057, 3.748, 16.998], [3.138, 14.404, 17.131], [1.556, 9.447, 16.808], [1.345, 4.129, 16.958], [1.399, 14.684, 16.992], [1.446, 5.885, 16.75], [1.352, 1.003, 16.806], [1.853, 11.098, 16.447], [5.668, 9.486, 16.557], [5.796, 4.165, 16.215], [5.828, 14.525, 16.443], [5.964, 5.883, 16.368], [5.93, 0.852, 16.443], [6.009, 11.259, 16.572], [4.337, 8.498, 15.922], [4.314, 3.349, 15.836], [4.318, 13.772, 15.973], [4.712, 6.841, 15.674], [4.545, 1.639, 15.762], [4.607, 12.063, 15.96], [0.692, 8.573, 15.582], [0.703, 3.451, 15.5], [0.783, 13.786, 15.635], [0.756, 6.819, 15.424], [0.679, 1.711, 15.352], [0.796, 12.025, 15.42], [7.25, 6.172, 15.2], [7.166, 1.054, 15.187], [7.247, 11.374, 15.31], [7.167, 9.377, 15.001], [7.162, 4.184, 14.875], [7.162, 14.462, 14.991], [3.705, 9.221, 14.453], [3.676, 4.002, 14.332], [3.721, 14.311, 14.407], [3.528, 6.008, 14.452], [3.493, 0.874, 14.434], [3.344, 11.184, 14.799], [1.93, 8.643, 13.907], [1.912, 3.51, 13.903], [1.943, 13.824, 13.91], [1.75, 6.628, 13.971], [1.708, 1.451, 13.952], [1.687, 11.882, 13.898], [6.282, 6.795, 13.588], [6.301, 1.614, 13.519], [6.322, 11.917, 13.553], [6.338, 8.829, 13.308], [6.336, 3.628, 13.233], [6.359, 13.931, 13.28], [4.703, 9.429, 13.008], [4.72, 4.235, 12.944], [4.728, 14.513, 12.98], [4.721, 5.984, 12.761], [4.705, 0.838, 12.768], [4.732, 11.161, 12.774], [0.957, 9.44, 12.445], [0.957, 4.288, 12.424], [0.963, 14.558, 12.413], [1.162, 6.045, 12.414], [1.157, 0.88, 12.388], [1.155, 11.201, 12.39], [7.54, 8.623, 12.019], [7.558, 3.454, 11.985], [7.552, 13.738, 11.994], [7.758, 6.872, 11.978], [7.761, 1.705, 11.942], [7.738, 11.987, 11.932], [4.006, 8.572, 11.628], [4.006, 3.43, 11.558], [4.013, 13.718, 11.585], [4.003, 6.813, 11.402], [4.003, 1.671, 11.402], [4.003, 11.956, 11.402], [2.381, 6.21, 11.124], [2.381, 1.067, 11.124], [2.381, 11.353, 11.124], [2.348, 9.326, 10.96], [2.348, 4.184, 10.96], [2.348, 14.469, 10.96], [6.989, 9.204, 10.438], [6.989, 4.062, 10.438], [6.989, 14.347, 10.438], [6.842, 6.126, 10.406], [6.842, 0.983, 10.406], [6.842, 11.268, 10.406], [5.18, 8.683, 9.969], [5.18, 3.541, 9.969], [5.18, 13.826, 9.969], [5.033, 6.635, 9.987], [5.033, 1.492, 9.987], [5.033, 11.778, 9.987], [1.597, 6.775, 9.478], [1.597, 1.633, 9.478], [1.597, 11.918, 9.478], [1.565, 8.765, 9.306], [1.565, 3.623, 9.306], [1.565, 13.908, 9.306], [8.032, 9.395, 9.026], [8.032, 4.252, 9.026], [8.032, 14.537, 9.026], [8.052, 6.012, 8.824], [8.052, 0.87, 8.824], [8.052, 11.155, 8.824], [4.24, 9.434, 8.418], [4.24, 4.291, 8.418], [4.24, 14.576, 8.418], [4.511, 6.058, 8.41], [4.511, 0.915, 8.41], [4.511, 11.2, 8.41], [2.741, 8.595, 7.976], [2.741, 3.452, 7.976], [2.741, 13.738, 7.976], [3.009, 6.848, 7.983], [3.009, 1.705, 7.983], [3.009, 11.99, 7.983], [7.33, 8.62, 7.586], [7.33, 3.477, 7.586], [7.33, 13.763, 7.586], [7.399, 6.838, 7.369], [7.399, 1.695, 7.369], [7.399, 11.981, 7.369], [5.776, 6.187, 7.212], [5.776, 1.044, 7.212], [5.776, 11.33, 7.212], [5.678, 9.387, 7.146], [5.678, 4.245, 7.146], [5.678, 14.53, 7.146], [2.056, 9.138, 6.477], [2.056, 3.995, 6.477], [2.056, 14.28, 6.477], [2.047, 5.803, 6.793], [2.047, 0.66, 6.793], [2.047, 10.945, 6.793], [1.503, 7.724, 5.5], [1.503, 2.581, 5.5], [1.503, 12.866, 5.5], [0.414, 6.416, 6.081], [0.414, 1.273, 6.081], [0.414, 11.558, 6.081], [0.271, 4.554, 6.254], [0.271, 14.839, 6.254], [0.271, 9.696, 6.254], [9.361, 13.344, 19.067], [7.432, 11.475, 18.793], [9.496, 17.323, 18.764], [7.533, 15.327, 18.934], [5.535, 13.373, 18.844], [11.377, 11.483, 18.92], [9.344, 21.508, 18.805], [7.57, 19.282, 18.805], [5.688, 17.252, 18.795], [11.706, 15.42, 18.896], [9.324, 24.954, 19.192], [7.304, 23.142, 18.919], [5.512, 21.138, 18.882], [11.78, 19.068, 18.91], [5.435, 25.093, 18.749], [11.569, 23.036, 18.877], [11.487, 13.418, 20.85], [9.428, 11.47, 20.967], [11.519, 17.226, 20.845], [9.492, 15.357, 20.881], [7.392, 13.393, 20.9], [5.35, 11.492, 20.777], [11.461, 21.121, 20.785], [9.511, 19.147, 20.756], [7.488, 17.298, 20.859], [5.446, 15.356, 20.871], [11.478, 24.982, 20.875], [9.441, 22.99, 20.962], [7.46, 21.104, 20.862], [5.419, 19.192, 20.88], [7.308, 24.997, 20.917], [5.358, 23.045, 20.86], [9.431, 13.399, 22.845], [7.411, 11.47, 22.845], [9.431, 17.256, 22.845], [7.411, 15.328, 22.845], [5.391, 13.399, 22.845], [11.451, 11.47, 22.845], [9.431, 21.113, 22.845], [7.411, 19.184, 22.845], [5.391, 17.256, 22.845], [11.451, 15.328, 22.845], [9.431, 24.97, 22.845], [7.411, 23.042, 22.845], [5.391, 21.113, 22.845], [11.451, 19.184, 22.845], [5.391, 24.97, 22.845], [11.451, 23.042, 22.845], [11.452, 13.399, 24.808], [9.431, 11.47, 24.808], [11.452, 17.256, 24.808], [9.431, 15.328, 24.808], [7.411, 13.399, 24.808], [5.391, 11.47, 24.808], [11.452, 21.113, 24.808], [9.431, 19.184, 24.808], [7.411, 17.256, 24.808], [5.391, 15.328, 24.808], [11.452, 24.97, 24.808], [9.431, 23.042, 24.808], [7.411, 21.113, 24.808], [5.391, 19.184, 24.808], [7.411, 24.97, 24.808], [5.391, 23.042, 24.808]]}, "structure_relaxed_by_DFT": {"cell_angstrom": [[8.081, 0.0, 0.0], [0.0, 15.428, 0.0], [0.0, 0.0, 30.308]], "elements": ["O", "O", "O", "Al", "Al", "Al", "O", "O", "O", "O", "O", "O", "Al", "Al", "Al", "Al", "Al", "Al", "O", "O", "O", "O", "O", "O", "Al", "Al", "Al", "O", "O", "O", "Li", "Li", "Li", "O", "O", "O", "Li", "Li", "Li", "Li", "Li", "Li", "O", "O", "O", "Li", "Li", "Li", "O", "O", "O", "Al", "Al", "Al", "O", "O", "O", "O", "O", "O", "Al", "Al", "Al", "Al", "Al", "Al", "O", "O", "O", "O", "O", "O", "Al", "Al", "Al", "O", "O", "O", "Li", "Li", "Li", "O", "O", "O", "Li", "Li", "Li", "Li", "Li", "Li", "O", "O", "O", "Li", "Li", "Li", "O", "O", "O", "Al", "Al", "Al", "O", "O", "O", "O", "O", "O", "Al", "Al", "Al", "Al", "Al", "Al", "O", "O", "O", "O", "O", "O", "Al", "Al", "Al", "O", "O", "O", "Li", "Li", "Li", "O", "O", "O", "Li", "Li", "Li", "Li", "Li", "Li", "O", "O", "O", "Li", "Li", "Li", "Pt", "Pt", "Pt", "Pt", "Pt", "Pt", "Pt", "Pt", "Pt", "Pt", "Pt", "Pt", "Pt", "Pt", "Pt", "Pt", "Pt", "Pt", "Pt", "Pt", "Pt", "Pt", "Pt", "Pt", "Pt", "Pt", "Pt", "Pt", "Pt", "Pt", "Pt", "Pt", "Pt", "Pt", "Pt", "Pt", "Pt", "Pt", "Pt", "Pt", "Pt", "Pt", "Pt", "Pt", "Pt", "Pt", "Pt", "Pt", "Pt", "Pt", "Pt", "Pt", "Pt", "Pt", "Pt", "Pt", "Pt", "Pt", "Pt", "Pt", "Pt", "Pt", "Pt", "Pt"], "positions_angstrom": [[3.026, 8.507, 17.072], [3.036, 3.721, 16.991], [3.114, 14.402, 17.124], [1.579, 9.462, 16.786], [1.331, 4.121, 16.93], [1.382, 14.674, 16.964], [1.453, 5.877, 16.746], [1.322, 0.998, 16.811], [1.855, 11.123, 16.457], [5.668, 9.485, 16.576], [5.783, 4.152, 16.203], [5.812, 14.526, 16.483], [5.948, 5.868, 16.367], [5.903, 0.861, 16.447], [6.035, 11.244, 16.56], [4.342, 8.497, 15.916], [4.299, 3.342, 15.819], [4.311, 13.766, 15.98], [4.694, 6.833, 15.697], [4.511, 1.627, 15.772], [4.609, 12.057, 16.011], [0.697, 8.569, 15.594], [0.683, 3.438, 15.487], [0.766, 13.785, 15.611], [0.756, 6.817, 15.418], [0.659, 1.699, 15.339], [0.81, 12.025, 15.393], [7.245, 6.171, 15.218], [7.142, 1.046, 15.198], [7.26, 11.362, 15.291], [7.19, 9.379, 14.959], [7.15, 4.183, 14.855], [7.147, 14.459, 14.977], [3.709, 9.225, 14.46], [3.665, 4.006, 14.332], [3.733, 14.301, 14.418], [3.536, 6.022, 14.426], [3.497, 0.877, 14.406], [3.423, 11.221, 14.677], [1.944, 8.632, 13.884], [1.91, 3.497, 13.88], [1.952, 13.825, 13.878], [1.749, 6.629, 13.973], [1.702, 1.434, 13.957], [1.71, 11.881, 13.888], [6.32, 6.782, 13.54], [6.317, 1.61, 13.475], [6.36, 11.903, 13.491], [6.339, 8.838, 13.309], [6.33, 3.631, 13.234], [6.362, 13.936, 13.286], [4.704, 9.427, 13.005], [4.714, 4.239, 12.939], [4.732, 14.513, 12.978], [4.713, 5.991, 12.777], [4.694, 0.839, 12.784], [4.702, 11.17, 12.812], [0.953, 9.443, 12.46], [0.951, 4.288, 12.436], [0.963, 14.556, 12.416], [1.163, 6.044, 12.406], [1.155, 0.878, 12.378], [1.156, 11.201, 12.38], [7.54, 8.627, 12.01], [7.553, 3.459, 11.979], [7.55, 13.743, 11.987], [7.749, 6.872, 12.006], [7.75, 1.704, 11.972], [7.726, 11.986, 11.964], [3.999, 8.571, 11.642], [3.998, 3.427, 11.569], [4.009, 13.714, 11.6], [4.003, 6.813, 11.402], [4.003, 1.671, 11.402], [4.003, 11.956, 11.402], [2.381, 6.21, 11.124], [2.381, 1.067, 11.124], [2.381, 11.353, 11.124], [2.348, 9.326, 10.96], [2.348, 4.184, 10.96], [2.348, 14.469, 10.96], [6.989, 9.204, 10.438], [6.989, 4.062, 10.438], [6.989, 14.347, 10.438], [6.842, 6.126, 10.406], [6.842, 0.983, 10.406], [6.842, 11.268, 10.406], [5.18, 8.683, 9.969], [5.18, 3.541, 9.969], [5.18, 13.826, 9.969], [5.033, 6.635, 9.987], [5.033, 1.492, 9.987], [5.033, 11.778, 9.987], [1.597, 6.775, 9.478], [1.597, 1.633, 9.478], [1.597, 11.918, 9.478], [1.565, 8.765, 9.306], [1.565, 3.623, 9.306], [1.565, 13.908, 9.306], [8.032, 9.395, 9.026], [8.032, 4.252, 9.026], [8.032, 14.537, 9.026], [8.052, 6.012, 8.824], [8.052, 0.87, 8.824], [8.052, 11.155, 8.824], [4.24, 9.434, 8.418], [4.24, 4.291, 8.418], [4.24, 14.576, 8.418], [4.511, 6.058, 8.41], [4.511, 0.915, 8.41], [4.511, 11.2, 8.41], [2.741, 8.595, 7.976], [2.741, 3.452, 7.976], [2.741, 13.738, 7.976], [3.009, 6.848, 7.983], [3.009, 1.705, 7.983], [3.009, 11.99, 7.983], [7.33, 8.62, 7.586], [7.33, 3.477, 7.586], [7.33, 13.763, 7.586], [7.399, 6.838, 7.369], [7.399, 1.695, 7.369], [7.399, 11.981, 7.369], [5.776, 6.187, 7.212], [5.776, 1.044, 7.212], [5.776, 11.33, 7.212], [5.678, 9.387, 7.146], [5.678, 4.245, 7.146], [5.678, 14.53, 7.146], [2.056, 9.138, 6.477], [2.056, 3.995, 6.477], [2.056, 14.28, 6.477], [2.047, 5.803, 6.793], [2.047, 0.66, 6.793], [2.047, 10.945, 6.793], [1.503, 7.724, 5.5], [1.503, 2.581, 5.5], [1.503, 12.866, 5.5], [0.414, 6.416, 6.081], [0.414, 1.273, 6.081], [0.414, 11.558, 6.081], [0.271, 4.554, 6.254], [0.271, 14.839, 6.254], [0.271, 9.696, 6.254], [9.321, 13.324, 19.03], [7.374, 11.461, 18.789], [9.497, 17.317, 18.747], [7.52, 15.333, 18.935], [5.536, 13.404, 18.809], [11.375, 11.488, 18.877], [9.327, 21.402, 18.809], [7.547, 19.249, 18.81], [5.658, 17.246, 18.812], [11.697, 15.428, 18.879], [9.315, 24.994, 19.162], [7.341, 23.13, 18.929], [5.521, 21.147, 18.896], [11.782, 19.102, 18.893], [5.416, 25.012, 18.757], [11.533, 23.004, 18.87], [11.477, 13.426, 20.802], [9.427, 11.488, 20.928], [11.518, 17.238, 20.809], [9.501, 15.363, 20.832], [7.388, 13.398, 20.878], [5.35, 11.518, 20.767], [11.47, 21.125, 20.77], [9.53, 19.171, 20.738], [7.509, 17.295, 20.84], [5.448, 15.345, 20.849], [11.491, 24.995, 20.823], [9.453, 23.014, 20.908], [7.479, 21.104, 20.85], [5.44, 19.187, 20.848], [7.302, 25.004, 20.884], [5.37, 23.055, 20.843], [9.443, 13.409, 22.773], [7.423, 11.481, 22.773], [9.443, 17.266, 22.773], [7.423, 15.338, 22.773], [5.403, 13.409, 22.773], [11.463, 11.481, 22.773], [9.443, 21.123, 22.773], [7.423, 19.195, 22.773], [5.403, 17.266, 22.773], [11.463, 15.338, 22.773], [9.443, 24.98, 22.773], [7.423, 23.052, 22.773], [5.403, 21.123, 22.773], [11.463, 19.195, 22.773], [5.403, 24.98, 22.773], [11.463, 23.052, 22.773], [11.463, 13.409, 24.736], [9.443, 11.481, 24.736], [11.463, 17.266, 24.736], [9.443, 15.338, 24.736], [7.423, 13.409, 24.736], [5.403, 11.481, 24.736], [11.463, 21.123, 24.736], [9.443, 19.195, 24.736], [7.423, 17.266, 24.736], [5.403, 15.338, 24.736], [11.463, 24.98, 24.736], [9.443, 23.052, 24.736], [7.423, 21.123, 24.736], [5.403, 19.195, 24.736], [7.423, 24.98, 24.736], [5.403, 23.052, 24.736]]}, "run_times": ["search of a film's placings with PET-MAD (208 atoms): 199 s on 16 vCPUs (AMD EPYC).", "r²SCAN+rVV10 relaxation of a slab, 5 runs (64 to 208 atoms): 71 to 501 s each on 16 vCPUs (AMD EPYC).", "r²SCAN+rVV10 levels of a slab (208 atoms): 133 s on 16 vCPUs (AMD EPYC)."]}